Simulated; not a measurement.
{"material": "amorphous Ge₃₉Se₆₁", "nominal_atomic_percent": {"Ge": 39.0, "Se": 61.0}, "how_its_cells_were_made": "A learned potential (a NEP) cooled 6 melts of about 100 atoms (starting temperature 1200 K) at 0.7 K/ps, under 0.3 GPa, and another, PET-MAD, annealed them. VASP, in r²SCAN+rVV10 without spin, then relaxed each glass's atoms and volume at 0 K. The melts were cooled under a load, which was chosen to bring six trial glasses near their measured densities. So fast a quench leaves more disorder than a real glass has, and the composition may really crystallise or unmix.", "cell": "Number 5 of 6. One cell's values scatter about the glass's.", "atoms_in_the_cell": {"Ge": 39, "Se": 61}, "structure": {"method": "A learned potential's quench, last relaxed in r²SCAN+rVV10 by our DFT code.", "cubic_cell_side_angstrom": 14.232, "positions_angstrom": {"Ge": [[3.65, 9.4, 6.37], [9.47, 7.12, 0.05], [0.88, 0.64, 8.17], [6.37, 5.53, 1.67], [1.92, 5.16, 1.82], [0.65, 13.82, 11.66], [7.6, 2.03, 1.77], [3.67, 8.21, 9.73], [13.13, 4.01, 7.37], [1.91, 11.54, 9.32], [6.23, 9.25, 14.06], [10.77, 7.46, 7.53], [7.86, 1.95, 12.26], [8.37, 12.71, 11.11], [12.17, 12.55, 6.83], [5.3, 8.6, 3.14], [7.32, 2.17, 5.47], [5.28, 6.3, 10.58], [2.02, 5.06, 12.38], [10.92, 12.69, 3.75], [1.37, 6.73, 7.41], [9.91, 10.11, 5.38], [13.74, 2.65, 10.88], [13.69, 2.2, 0.14], [3.15, 7.09, 0.86], [10.7, 10.24, 13.45], [11.66, 7.15, 10.79], [10.14, 10.09, 9.0], [6.92, 3.51, 8.93], [2.08, 12.7, 5.77], [4.31, 1.09, 6.07], [6.19, 13.5, 14.08], [0.71, 0.43, 2.97], [10.77, 13.78, 1.4], [3.28, 11.32, 12.72], [0.03, 5.15, 4.37], [0.24, 12.51, 0.52], [12.77, 7.33, 13.94], [7.56, 0.18, 8.32]], "Se": [[4.43, 10.13, 8.46], [6.66, 12.33, 9.64], [7.27, 9.16, 2.05], [1.67, 1.72, 10.78], [8.73, 5.64, 1.74], [5.29, 3.18, 5.05], [14.17, 13.78, 5.79], [1.83, 7.32, 13.12], [12.46, 1.33, 12.34], [7.8, 4.04, 11.14], [5.34, 6.27, 3.67], [8.19, 8.32, 12.75], [3.07, 13.26, 7.87], [1.08, 10.7, 13.42], [2.5, 3.66, 0.05], [11.3, 5.27, 8.27], [8.89, 11.09, 7.3], [12.23, 9.26, 8.16], [3.5, 7.02, 6.42], [0.26, 12.21, 2.81], [5.53, 9.93, 5.06], [3.24, 9.13, 2.02], [12.15, 10.78, 4.87], [5.69, 1.0, 12.56], [10.52, 11.61, 10.76], [4.32, 12.19, 0.45], [8.84, 11.38, 3.74], [1.18, 4.4, 7.89], [8.92, 2.46, 3.68], [9.29, 7.86, 9.5], [1.35, 0.37, 0.33], [5.3, 6.63, 14.04], [12.76, 3.46, 5.1], [5.67, 3.31, 1.28], [8.64, 3.05, 7.28], [3.36, 13.74, 4.11], [10.91, 5.79, 12.9], [13.93, 13.05, 9.44], [5.6, 1.61, 9.05], [9.75, 7.71, 5.42], [13.96, 4.91, 11.61], [9.19, 2.19, 14.22], [12.37, 1.29, 2.05], [12.55, 2.18, 8.78], [2.23, 4.29, 4.01], [3.5, 4.59, 10.64], [12.51, 9.14, 12.1], [11.03, 8.5, 1.24], [7.99, 12.1, 13.39], [1.58, 10.36, 5.7], [12.17, 12.46, 13.99], [13.97, 7.15, 5.7], [1.19, 8.06, 9.34], [6.58, 14.14, 5.84], [5.93, 5.54, 8.31], [6.75, 14.07, 2.08], [13.83, 5.76, 2.11], [4.36, 9.42, 11.81], [10.76, 14.18, 5.63], [3.14, 13.0, 11.09], [9.29, 0.66, 10.87]]}}, "density": {"method": "The volume that VASP's r²SCAN+rVV10 gave after the learned potential's quench.", "known_error": "It was about 4% under the measured density in 32 chalcogenide glasses and films.", "g_per_cm3": 4.41}, "thermal_conductivity": {"method": "Calculated by the harmonic theory of Allen and Feldman, in r²SCAN+rVV10 without spin, by our plane-wave PAW DFT code. That relaxed the cell's atoms again at its volume, to 0.003 eV/Å, and found its force constants by perturbation theory, at 300 eV and Γ. They were interpolated to 4×4×4 wavevectors, with the long-ranged forces of the Born charges. A mode's diffusivity sums its couplings to the others by the heat flux, and we gave that sum's delta function a Gaussian's standard deviation of 0.41 meV, which is four spacings of the lower half of the modes. The modes have Bose–Einstein statistics, and the structure is frozen at every temperature. Anharmonicity, the long free paths of sound waves, any electrons' heat and a film's interfaces are left out.", "known_error": "It usually reads low, and it failed its check on changes. For about 35 chalcogenide glasses and films at room temperature, it gave a median of about 0.75 of the measured value, and 0.6 to 1.15 for eight in ten. Most bulk selenides read about 0.7, as did Ge₂Sb₂Te₅, the best-measured film, while one laboratory's films and two Te-rich glasses mostly read high. It followed the changes among bulk Ge–Ga–Se glasses, but among like tellurides it did worse than assuming none. Other temperatures are unchecked, and many such glasses soften or crystallise below 600 K.", "at_300_k_w_per_m_k": 0.175, "along_x_y_and_z_at_300_k_w_per_m_k": [0.133, 0.165, 0.227], "by_temperature_w_per_m_k": {"100 K": 0.153, "150 K": 0.165, "200 K": 0.171, "250 K": 0.173, "300 K": 0.175, "400 K": 0.177, "500 K": 0.177, "600 K": 0.178}}, "dielectric_response": {"method": "Perturbation theory in r²SCAN+rVV10 by our DFT code, on one shifted k-point, with the ions' part from the harmonic modes at Γ. One soft mode can dominate that part in a cell.", "known_error": "These weren't checked against measurements, and defect levels in a quenched cell's gap can inflate them. In 99 chalcogenide cells the electronic constant was a median 6% above that of a method in VASP, and the static one 9%. In this cell, the program warned that the k-points may be too few for this response.", "electronic_dielectric_constant": 7.57, "static_dielectric_constant": 13.5, "mean_born_charges_e": {"Ge": 2.36, "Se": -1.51}}, "run_times": ["r²SCAN+rVV10 relaxation, perturbation theory with a field and Allen–Feldman sums in our DFT code (100 atoms): 926 s on 16 vCPUs (AMD EPYC)."]}